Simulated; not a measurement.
{"formula": "Li2ZnGeO4", "space_group": "Pc", "property": "electric field gradients and quadrupole couplings", "method": {"name": "r²SCAN", "program": "dft", "known_error": "In our tests on 74 crystals, 83 quadrupole couplings of various elements lay typically 10% from the measured ones, and within 25% four times in five, though small ones can be far off."}, "notes": ["The gradients are for atoms at rest. Vzz is the tensor's principal value of largest size. A coupling is the size of eQVzz/h, for the isotope's tabulated quadrupole moment Q (Stone, IAEA, INDC(NDS)-0833, 2021). A site's number counts its element's sites in the structure's order.", "The remaining notes are on the crystal's structure and ground state.", "The gap in r²SCAN is typically 20 to 30% too narrow, by our tests."], "caution": "Some of these results are doubtful; see the notes after them.", "values": {"sites": {"Li1": {"Vzz_1e21_V_per_m2": 0.065, "asymmetry": 0.85, "isotope": "7Li", "quadrupole_coupling_size_MHz": 0.063, "highest_NQR_line_MHz": 0.035}, "Li2": {"Vzz_1e21_V_per_m2": -0.029, "asymmetry": 0.59, "isotope": "7Li", "quadrupole_coupling_size_MHz": 0.028, "highest_NQR_line_MHz": 0.015}, "Zn": {"Vzz_1e21_V_per_m2": -1.53, "asymmetry": 0.04, "Vzz_axis": "at 25° to its shortest bond (to O)", "isotope": "67Zn", "quadrupole_coupling_size_MHz": 4.53, "highest_NQR_line_MHz": 1.36}, "Ge": {"Vzz_1e21_V_per_m2": -0.76, "asymmetry": 0.47, "isotope": "73Ge", "quadrupole_coupling_size_MHz": 3.61, "highest_NQR_line_MHz": 0.591}, "O1": {"Vzz_1e21_V_per_m2": 8.39, "asymmetry": 0.57, "isotope": "17O", "quadrupole_coupling_size_MHz": 5.19, "highest_NQR_line_MHz": 1.48}, "O2": {"Vzz_1e21_V_per_m2": 8.22, "asymmetry": 0.62, "isotope": "17O", "quadrupole_coupling_size_MHz": 5.09, "highest_NQR_line_MHz": 1.43}, "O3": {"Vzz_1e21_V_per_m2": 8.61, "asymmetry": 0.55, "isotope": "17O", "quadrupole_coupling_size_MHz": 5.33, "highest_NQR_line_MHz": 1.52}, "O4": {"Vzz_1e21_V_per_m2": 8.3, "asymmetry": 0.64, "isotope": "17O", "quadrupole_coupling_size_MHz": 5.14, "highest_NQR_line_MHz": 1.44}}}, "structure": {"cell": {"a": 5.028, "b": 5.421, "c": 8.069, "beta": 128.33}, "sites": [["Li", "2a", 0, 0.164, 0], ["Li", "2a", 0.2512, 0.3282, 0.7515], ["Zn", "2a", 0.7462, 0.3343, 0.2477], ["Ge", "2a", 0.4946, 0.1682, 0.5003], ["O", "2a", 0.1436, 0.1751, 0.4997], ["O", "2a", 0.3778, 0.3221, 0.2711], ["O", "2a", 0.6083, 0.1386, 0.0005], ["O", "2a", 0.8375, 0.3211, 0.7289]], "relaxed_in": "r²SCAN", "starting_structure": "a calculated one from the Materials Project"}, "ground_state": {"method": "r²SCAN", "program": "dft", "energy_above_hull_meV_per_atom": 0, "magnetic_order": "none"}, "notes_on_the_results": {"notes": ["Among the atoms of Zn, Vzz lies along 2 different directions.", "Where the asymmetry is near 1, Vzz's sign and axis say little."]}, "run_times": {"this_property": ["r²SCAN single point with electric field gradients (16 atoms, 240 k-points): 12 s on 16 vCPUs (AMD EPYC)."]}}